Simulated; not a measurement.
{"formula": "YTaO4", "space_group": "P2/c", "property": "the gap's shift by zero-point motion and by warming, and its slope", "method": {"name": "the gap with temperature, starting from the crystal as relaxed in r²SCAN", "program": "VASP 6.6.1; our DFT code; the learned potential PET-OMAD; the learned potential PET-MAD", "settings": {"functional": "r2SCAN"}, "run_in": "r²SCAN", "in_general": "Second-order perturbation theory (Allen, Heine and Cardona, non-adiabatic) shifts the ground state's band edges by PBEsol's or r²SCAN's harmonic phonons, corrected for long polar waves. Thermal expansion comes from a learned potential, which relaxes the crystal itself, and its effect from the ground state's method. Anharmonicity, spin–orbit coupling and excitons are omitted. PBE's zero-point shifts mostly lie within 25% of measured ones (Miglio and others, 2020), and slopes are usually too gentle. A run that names no functional takes r²SCAN where the tool allows that for the crystal, and otherwise PBEsol. In our tests on 15 crystals, r²SCAN's zero-point shifts were 40% over measured ones at the median. PBEsol's shifts are ABINIT's or Quantum ESPRESSO 7.5's, with our own pseudopotentials. r²SCAN's are VASP's, from displaced supercells. Our scripts join the sums and work out α, the expansion, supercells' force constants and, outside ABINIT, the longest waves."}, "caution": "Some of these results are doubtful; see the notes after them.", "values": {"zero-point_shift_of_the_gap_with_r²SCAN's_phonons_in_meV": null, "shift_of_the_gap_at_300_K_from_the_static_crystal's_with_r²SCAN's_phonons_in_meV": null, "change_of_the_gap_with_temperature_near_300_K_with_r²SCAN's_phonons_in_meV/K": null, "change_of_the_gap_with_temperature_near_300_K_at_a_fixed_lattice_with_r²SCAN's_phonons_in_meV/K": -0.584, "zero-point_shift_of_the_gap_at_a_fixed_lattice_with_r²SCAN's_phonons_in_meV": -516, "shift_of_the_gap_at_300_K_at_a_fixed_lattice_with_r²SCAN's_phonons_in_meV": -603, "band_gap_at_300_K_with_r²SCAN's_phonons_in_eV": null, "Fröhlich_coupling_α_of_the_more_strongly_coupled_carrier_with_r²SCAN's_phonons": 3.6}, "structure": {"cell": {"a": 5.115, "b": 5.459, "c": 5.305, "beta": 96.46}, "sites": [["Y", "2e", 0, 0.234, 0.25], ["Ta", "2f", 0.5, 0.6947, 0.25], ["O", "4g", 0.2512, 0.0841, 0.5994], ["O", "4g", 0.2683, 0.4367, 0.9925]], "relaxed_in": "r²SCAN", "starting_structure": "a measured one from the Crystallography Open Database"}, "notes_on_the_results": {"notes": ["The gap with temperature, by the non-adiabatic theory of Allen, Heine and Cardona in VASP, with r²SCAN's electrons and harmonic phonons in the ground state's own cell. Between the ground state's band edges this calculation has a gap of 4.56 eV.", "At a fixed lattice, zero-point motion moves the valence edge (at Γ) by +254 meV and the conduction edge (at a point near k = (0.34, 0.5, 0.36)) by −262, and so the gap by −516. At 300 K these are +302, −301 and −603 meV.", "For comparison, the long-range field of polar phonons alone would bind a hole by 262 meV (α = 3.6, with ⟨√m⟩² = 2.4 electron masses), and an electron by 234 meV (α = 3.2, with ⟨√m⟩² = 1.9 electron masses). That is Fröhlich's αħω, with ε∞ = 4.3, ε₀ = 15.6 and a mean polar phonon of 73 meV. The Born charges and ε∞ are by perturbation theory in our DFT code, with r²SCAN.", "The phonons' mean energy is 46 meV. The atoms' root mean square displacements along one axis at 0 and 300 K are, in pm: O 5.4 and 7.9; Y 3.5 and 6.6; Ta 2.7 and 6.1.", "The crystal distorts, or has imaginary modes at rest or under a slight strain, in the learned potential PET-OMAD, which relaxes the structure in place of DFT. The thermal expansion is left out, since in the learned potential PET-MAD, which relaxes the structure in place of DFT, the crystal's phonons, averaged over its pulls and pushes, have an imaginary mode of 54i cm⁻¹. It may be unstable, or turn so under a slight strain, but a potential can also invent such a mode.", "Without the expansion there are no totals. At a fixed lattice, the gap changes by −0.584 meV/K near 300 K.", "The phonons were calculated in one supercell, of 48 atoms and with one wave vector for its electrons, and interpolated to a mesh of 16×16×16, with a correction for longer polar waves. Halving that mesh moves the shifts at 0 and 300 K by 2 and 3 meV, and the slope by 0.01 meV/K. The sum's broadening, of 20 meV, makes the polar phonons' part of the slope a tenth or two too steep. Spin–orbit coupling is left out, which with Ta can change an edge and its shift."]}, "run_times": {"this_calculation": ["Our DFT code, r²SCAN single point (12 atoms, 72 k-points): 7 s on 4 vCPUs (AMD EPYC).", "Our DFT code, r²SCAN DFPT permittivity and Born charges with their ground state (12 atoms, 72 k-points, further k-points of its own for the field's response): 8 s on 16 vCPUs (AMD EPYC).", "The learned potential PET-OMAD, relaxation, and quasi-harmonic phonons in supercells (12-atom unit cell): 3.2 min on 4 vCPUs (AMD EPYC).", "The learned potential PET-MAD, relaxation, and quasi-harmonic phonons in supercells (12-atom unit cell): 4.7 min on 4 vCPUs (AMD EPYC).", "Our DFT code, r²SCAN single point with band energies (12 atoms, 72 k-points, bands at 1 k-point): 12 s on 4 vCPUs (Intel Xeon)."]}}